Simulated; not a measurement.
{"formula": "Pd2Au3Al2", "space_group": "C2/m", "property": "plasma frequency and Fermi velocity", "method": {"name": "r²SCAN", "program": "The DFT code and BoltzTraP2 26.3.1", "known_error": "In our tests on 28 metals, its plasma frequencies missed the measured ones by 13% in the median and were mostly too high, most of all in the magnets Fe and FeSn, at 1.7 and 2.6 times the measured."}, "notes": ["BoltzTraP2 interpolated the bands from 513 irreducible k-points. The sums over the Fermi surface are at 300 K, without spin–orbit coupling. The plasma frequency is Drude's, unscreened. All electrons are taken to have one mean free path λ, which isn't calculated. Correlations that make electrons heavier are left out."], "values": {"plasma_frequency_eV": 6.82, "rms_fermi_velocity_1e5_m_per_s": 10.4, "resistivity_times_mean_free_path_1e-16_ohm_m2": 11.2, "lowest_plasma_frequency_eV": 6.19, "highest_plasma_frequency_eV": 7.81, "resistivity_times_mean_free_path_along_best_axis_1e-16_ohm_m2": 8.66, "resistivity_times_mean_free_path_along_worst_axis_1e-16_ohm_m2": 13.6}, "structure": {"cell": {"a": 8.562, "b": 4.047, "c": 6.533, "beta": 102.38}, "sites": [["Pd", "4i", 0.4029, 0, 0.2381], ["Au", "2a", 0, 0, 0], ["Au", "4i", 0.1382, 0, 0.4334], ["Al", "4i", 0.2933, 0, 0.8326]], "relaxed_in": "r²SCAN", "starting_structure": "a calculated one from the Alexandria database"}, "ground_state": {"method": "r²SCAN", "program": "dft", "energy_above_hull_meV_per_atom": 50, "magnetic_order": "none"}, "notes_on_the_results": {"notes": ["The plasma frequency is 7.81 eV at 7° from the normal to the bc plane, 6.35 along b and 6.19 at 7° from c, with a root mean square of 6.82. On their own k-mesh, these sums have 0.26 states per eV and atom at the Fermi level.", "The resistivity times λ is 8.66 × 10⁻¹⁶ Ω m² at 6° from the normal to the bc plane, 12.7 along b and 13.6 at 6° from c, with a harmonic mean of 11.2."]}, "run_times": {"this_property": ["r²SCAN single point with band energies, 3 runs (7 atoms, 400 k-points): from 6 s (bands at 199 k-points) to 12 s (bands at 320 k-points) on 16 vCPUs (AMD EPYC), summing to 28 s.", "BoltzTraP2, band interpolation and Boltzmann transport, 2 runs (7 atoms, 4 bands): 10 s (199 irreducible k-points) and 11 s (513 irreducible k-points) on 4 vCPUs (AMD EPYC).", "Together these used 8.9 vCPU-minutes."]}}